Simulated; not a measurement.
{"film": "amorphous In–Ga oxide (In:Ga = 1:2)", "defect": "an oxygen vacancy", "method": "Plane-wave PAW DFT in VASP 6.6.1, with the potentials In_d, Ga_d_GW, Zn, O and H, at 450 eV, in a periodic amorphous cell of about 72 metal atoms, made self-consistent at the one k-point (¼, ¼, ¼). Each run begins with a rough one in PBEsol, which in a charged cell gives a BRMIX warning, as it starts from neutral atoms. Every run is a single point at a structure that r²SCAN relaxed in our DFT code, in a cell that a learned potential had quenched. A defect's structure is a minimum from a search about one site. It needn't be the lowest there, nor its charge the stable one. The cell has one defect for about 100 O, and a uniform background cancels any charge. Its O are matched to the perfect film's by the least movement, which also names any vacant site, and a distance from the defect is from the nearest of that site and its H. r²SCAN and LAK are meta-GGAs, and HSE06 is a screened hybrid. A hyperfine coupling, as ESR or ENDOR sees it, is between the cell's one unpaired electron and a nucleus, with the atoms at rest, scalar relativity and no spin–orbit coupling. It has an isotropic (Fermi contact) part and a dipolar one, and its principal values include both. The core's polarisation is included for O, and left out for the metals. The nuclear g-factors are 5.586 for ¹H, −0.758 for ¹⁷O, 1.231 for ¹¹⁵In, 1.344 for ⁶⁹Ga and 0.350 for ⁶⁷Zn, from PySCF's table. An atom's spin is that within its own sphere, so the atoms' spins add up to less than one, and H's small sphere holds only about 37% of a neutral H atom's. The spread is the share of the atoms over which the spin lies, by the participation ratio of their spins' sizes. The pattern's standard deviation is that in field of all the ESR lines together, resolved splittings included, from the couplings of all the cell's In, Ga and H, taken as those isotopes, over all directions, at a g of 2 and in a much greater field. It isn't one line's width, and where one nucleus gives most of it, ESR may see separate lines. In, Ga and Zn count as bonded to O within 2.65, 2.35 and 2.5 Å, and to H within 2.45, 2.2 and 2.25, and H to O within 1.3.", "film's_making": "The film is modelled by 8 cubic, periodic and stoichiometric cells of 180 atoms, with no surface and no hydrogen of their own. A learned potential cooled each from a melt, at 10 K/ps from 1,900 to 700 K, at no pressure. r²SCAN relaxed the cells to zero pressure, though a cube keeps a shear stress of about 1 GPa, and aged them: it put a vacancy (neutral, and +2) or a proton at each O, or a hydride beside each metal atom, relaxed, undid that and relaxed again, and kept any form that was over 0.04 eV lower with no O–O or metal–metal bond. A wider search can still find lower ones. A sputtered or ALD film isn't made so, and its structure may differ.", "known_errors": "Such a form is almost never the stable one, and many sites have none. Of about 2,100, 99% lay over the mean of the two neighbouring charges in HSE06, and a neutral H atom by 1.7 to 3.2 eV. In eight small radicals in r²SCAN, each element's largest principal values were on average within 3% of those of PySCF with all electrons. In another, whose spin lies in a p orbital of O, r²SCAN's isotropic part there was 50% too large, and HSE06's 4%. At a Zn with spin in its d shell, the core's term that is left out can exceed the isotropic coupling. In six defects' cells in r²SCAN, four k-points moved the largest isotropic coupling by at most 3%, though in three the gap closed, so a larger cell, which wasn't tried, might not hold the electron so. LAK's and HSE06's values are at r²SCAN's structure, and would differ at their own. No second code has repeated a film.", "lab_check": "Against the largest principal values at ten nuclei, of interstitial Zn in ZnSe, H in CaF₂, muonium in MgO and the radicals ZnH, GaO and InO, HSE06's median miss was 5%, with eight within 30%, which passes our bars of 15% and three quarters. r²SCAN's was 5%, and LAK's 6%. But the only Ga and In among them, in GaO and InO, were 46 and 68% too small in HSE06, 30 and 44% in r²SCAN, and 10 and 12% in LAK. We found no measured coupling of a vacancy, or in a film.", "series": "Hyperfine couplings: oxygen vacancies in amorphous In–Ga oxide (In:Ga = 1:2)", "cell": {"name": "cell 5, site 73", "atoms_with_no_defect": "In24 Ga48 O108", "side_Å": 13.04, "film's_density_g/cm³": 5.82}, "charge": "+1", "metals_about_the_vacant_site_in_the_perfect_film": "InGa2", "atoms_within_4_Å_of_the_defect_or_described_below,_by_their_numbers_in_this_cell,_xyz_in_Å": "the vacant site: 0.00 0.00 0.00; O 96: -1.46 0.49 -0.38; Ga 48: -0.61 0.64 1.50; O 177: -0.21 -1.21 1.36; In 4: -0.78 -1.61 -0.77; O 155: 0.67 -0.71 -1.97; Ga 66: 2.12 -0.29 -0.93; O 102: 1.76 1.45 -0.52; In 6: 0.01 2.49 -1.02; O 166: -0.41 2.48 1.10; O 144: 2.60 -0.78 0.83; O 99: 1.03 0.84 2.66; O 139: -2.31 0.12 2.26; O 97: 1.09 -3.01 -0.67; O 157: -2.28 -2.62 0.27; Ga 33: 2.79 0.74 2.01; Ga 69: 0.14 -2.29 2.81; Ga 55: -2.59 -1.77 1.92; In 1: -3.63 0.77 -0.18; O 119: -1.66 -2.41 -2.70; Ga 40: -2.65 0.87 -2.99; In 8: -1.02 0.46 -6.01; In 2: -2.60 4.62 0.20; O 113: -4.03 -0.51 -2.86", "electrons": "one more than O²⁻, OH⁻, H⁻ and H₂ need", "spin's_spread": {"r²SCAN": 0.037, "LAK": 0.035, "HSE06": 0.034}, "atom_with_the_most_spin_in_its_sphere": {"r²SCAN": "Ga 40", "LAK": "Ga 40", "HSE06": "Ga 40"}, "nuclei,_which_are_any_H_and_the_atoms_with_the_most_spin_or_contact_density": [{"nucleus": "⁶⁹Ga of atom 40", "neighbours": "O at 1.78, 1.95 and 1.97 Å; nearest metal Ga at 2.92 Å", "from_the_defect_Å": 4.09, "in_the_perfect_film": "O at 1.79, 1.83, 1.90 and 1.92 Å; nearest metal Ga at 2.88 Å", "moved_from_there_Å": 0.27, "spin_in_s,_p_and_d": {"r²SCAN": "0.136 0.105 0.003", "LAK": "0.146 0.110 0.001", "HSE06": "0.140 0.106 0.006"}, "isotropic_coupling_MHz": {"r²SCAN": 2673, "LAK": 2905, "HSE06": 2727}, "principal_values_MHz": {"r²SCAN": [2607, 2611, 2802], "LAK": [2832, 2835, 3050], "HSE06": [2658, 2662, 2862]}}, {"nucleus": "¹⁷O of atom 96", "neighbours_(and_how_many_O_each_metal_has)": "Ga at 2.07 Å (5 O), In at 2.19 Å (5 O), In at 2.24 Å (6 O), In at 2.57 Å (6 O)", "from_the_defect_Å": 1.59, "in_the_perfect_film": "Ga at 1.83 Å (4 O), In at 2.06 Å (5 O), In at 2.15 Å (5 O)", "moved_from_there_Å": 1.26, "spin_in_s,_p_and_d": {"r²SCAN": "0.012 0.065 0.000", "LAK": "0.012 0.070 0.000", "HSE06": "0.013 0.063 0.000"}, "isotropic_coupling_MHz": {"r²SCAN": -107, "LAK": -109, "HSE06": -111}, "principal_values_MHz": {"r²SCAN": [-93, -95, -132], "LAK": [-96, -97, -133], "HSE06": [-97, -99, -138]}}, {"nucleus": "¹⁷O of atom 113", "neighbours_(and_how_many_O_each_metal_has)": "Ga at 1.86 Å (4 O), Ga at 1.93 Å (5 O), Ga at 1.95 Å (3 O)", "from_the_defect_Å": 4.97, "in_the_perfect_film": "Ga at 1.83 Å (4 O), Ga at 1.90 Å (5 O), Ga at 1.92 Å (4 O)", "moved_from_there_Å": 0.29, "spin_in_s,_p_and_d": {"r²SCAN": "0.007 0.053 0.000", "LAK": "0.007 0.055 0.000", "HSE06": "0.008 0.053 0.000"}, "isotropic_coupling_MHz": {"r²SCAN": -67.5, "LAK": -69.6, "HSE06": -68.0}, "principal_values_MHz": {"r²SCAN": [-56.6, -56.8, -89.2], "LAK": [-59.0, -59.1, -90.7], "HSE06": [-56.8, -57.1, -90.2]}}, {"nucleus": "¹¹⁵In of atom 1", "neighbours": "O at 2.12, 2.15, 2.19, 2.24 and 2.51 Å; nearest metal Ga at 2.97 Å", "from_the_defect_Å": 3.71, "in_the_perfect_film": "O at 2.06, 2.09, 2.13, 2.16 and 2.29 Å; nearest metal Ga at 3.04 Å", "moved_from_there_Å": 0.39, "spin_in_s,_p_and_d": {"r²SCAN": "0.026 0.015 0.006", "LAK": "0.024 0.015 0.005", "HSE06": "0.031 0.016 0.006"}, "isotropic_coupling_MHz": {"r²SCAN": 805, "LAK": 654, "HSE06": 862}, "principal_values_MHz": {"r²SCAN": [782, 784, 848], "LAK": [629, 632, 701], "HSE06": [837, 839, 911]}}, {"nucleus": "¹¹⁵In of atom 8", "neighbours": "O at 2.10, 2.12, 2.13, 2.16, 2.23 and 2.42 Å; nearest metal In at 3.08 Å", "from_the_defect_Å": 6.12, "in_the_perfect_film": "O at 2.10, 2.11, 2.12, 2.16, 2.27 and 2.47 Å; nearest metal In at 3.10 Å", "moved_from_there_Å": 0.04, "spin_in_s,_p_and_d": {"r²SCAN": "0.003 0.001 0.000", "LAK": "0.003 0.001 0.000", "HSE06": "0.003 0.001 0.000"}, "isotropic_coupling_MHz": {"r²SCAN": 87.5, "LAK": 72.8, "HSE06": 74.8}, "principal_values_MHz": {"r²SCAN": [86.1, 86.1, 90.2], "LAK": [71.2, 71.3, 75.8], "HSE06": [73.4, 73.4, 77.7]}}, {"nucleus": "¹¹⁵In of atom 2", "neighbours": "O at 2.07, 2.08, 2.12, 2.14 and 2.39 Å; nearest metal Ga at 3.14 Å", "from_the_defect_Å": 5.3, "in_the_perfect_film": "O at 2.06, 2.09, 2.11, 2.13 and 2.46 Å; nearest metal Ga at 3.14 Å", "moved_from_there_Å": 0.06, "spin_in_s,_p_and_d": {"r²SCAN": "0.002 0.001 0.000", "LAK": "0.002 0.000 0.000", "HSE06": "0.002 0.001 0.000"}, "isotropic_coupling_MHz": {"r²SCAN": 70.2, "LAK": 50.5, "HSE06": 65.4}, "principal_values_MHz": {"r²SCAN": [68.9, 69.2, 72.4], "LAK": [49.3, 49.6, 52.7], "HSE06": [64.0, 64.3, 67.9]}}], "ESR_pattern's_standard_deviation_mT": {"whole": {"r²SCAN": 135.9, "LAK": 134.6, "HSE06": 141.0}, "without_the_nucleus_that_adds_most": {"r²SCAN": 84.1, "LAK": 68.2, "HSE06": 89.5}}, "run_times": ["r²SCAN single point with spin, and hyperfine couplings, in VASP (179 atoms): 2,211 s on 16 vCPUs (AMD EPYC).", "LAK single point with spin, and hyperfine couplings, in VASP (179 atoms): 2,684 s on 16 vCPUs (AMD EPYC).", "HSE06 single point with spin, and hyperfine couplings, in VASP (179 atoms): 4,146 s on 32 vCPUs (AMD EPYC)."]}